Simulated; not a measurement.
{"formula": "AtI", "space_group": "Cmcm", "property": "electric field gradients and quadrupole couplings", "method": {"name": "r²SCAN+rVV10", "program": "dft", "known_error": "In our tests on 74 crystals, 83 quadrupole couplings of various elements lay typically 10% from the measured ones, and within 25% four times in five, though small ones can be far off."}, "notes": ["The gradients are for atoms at rest. Vzz is the tensor's principal value of largest size. A coupling is the size of eQVzz/h, for the isotope's tabulated quadrupole moment Q (Stone, IAEA, INDC(NDS)-0833, 2021).", "Spin–orbit coupling is left out, which can move the gradients at and beside At and I. In our tests it moved some heavy elements' by next to nothing, and Bi's in Bi₂Se₃ by over half.", "We haven't compared a gradient at At with measurement, so the known error doesn't cover it.", "The remaining notes are on the crystal's structure and ground state.", "Nearly all the compounds of At from which the hull is built are copies of like elements' compounds, so a missing competing phase is likelier than usual.", "Spin–orbit coupling, left out unless a result names it, is strong in At. In our r²SCAN tests it raised four astatides' formation energies by 0.2 eV per At atom, lowered KAtF₄'s by as much, and narrowed the astatides' gaps by up to 0.9 eV.", "The gap of a halide in r²SCAN+rVV10 is typically 25 to 35% too narrow, by our tests.", "With spin–orbit coupling a gap in r²SCAN+rVV10 is usually too narrow, so it needn't be nearer the real one than the gap without."], "structure": {"cell": {"a": 7.255, "b": 5.055, "c": 9.56}, "sites": [["At", "4a", 0, 0, 0], ["I", "4c", 0, 0.3577, 0.25]], "relaxed_in": "r²SCAN+rVV10", "starting_structure": "a guess, made by putting other elements into another crystal's structure, with its cell estimated from like compounds, by learned potentials and a fit to DFT's volumes"}, "values": {"sites": {"At": {"Vzz_1e21_V_per_m2": 325, "asymmetry": 0.13}, "I": {"Vzz_1e21_V_per_m2": -68.7, "asymmetry": 0.46, "Vzz_axis": "along a", "isotope": "127I", "quadrupole_coupling_size_MHz": 1143, "highest_NQR_line_MHz": 330}}}, "ground_state": {"method": "r²SCAN+rVV10", "program": "dft", "energy_above_hull_meV_per_atom": 0, "magnetic_order": "none"}, "notes_on_the_results": {"notes": ["By Löwdin's projections, I's p orbital along the axis of Vzz holds 1.99 electrons, and the two across it 1.54 each on average. These counts move charge from anions to cations, so they compare only between sites with like neighbours, and to about 0.03 electron. In our tests such counts followed large changes of a gradient, but not always those of about 10%.", "The remaining notes are on the crystal's structure and ground state.", "Rough estimates put some other structures of this formula higher. They rest partly on a stored DFT result in the DFT code's r²SCAN, shifted by a fit to the scale of the DFT code's r²SCAN+rVV10, and partly on a structure that a learned potential relaxed, and DFT didn't."]}, "run_times": {"this_property": ["r²SCAN+rVV10 single point with electric field gradients (4 atoms, 216 k-points): 16 s on 4 vCPUs (Intel Xeon).", "r²SCAN+rVV10 single point (4 atoms, 216 k-points): 21 s on 4 vCPUs (Intel Xeon).", "Together these used 2.5 vCPU-minutes."]}}